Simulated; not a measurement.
{"formula": "Sc4RhIn3", "space_group": "P4/mmm", "property": "Bader charges", "method": {"name": "r²SCAN, with Bader's analysis of the density", "program": "our DFT code", "known_error": "In our tests on over 100 crystals, our DFT code's and VASP's mean charges of an element differed by 0.01 e in the median, and by about 0.3 e at most, in perchlorates, where our DFT code's match a calculation with all the electrons."}, "notes": ["Sites are numbered by element in the order of the structure's list, and are given only where an element's atoms differ by 0.05 e or more.", "A Bader charge is not an oxidation state: in a salt it's usually smaller, and in an alloy it also counts how the atoms share the space.", "Our own script averages the atoms' charges, and gives any maximum of the density on a bond between two like atoms of a non-metal or metalloid to those atoms.", "Electrons between the atoms, as in an electride, count as an atom's unless the density has a maximum there.", "The remaining notes are on the crystal's structure and ground state.", "r²SCAN can give a metal moments that are too large, or that the real one lacks, and can choose the wrong order."], "caution": "The crystal's structure or ground state is in some doubt; see the notes after the results.", "structure": {"cell": {"a": 3.186, "c": 16.49}, "sites": [["Sc", "2g", 0, 0, 0.0988], ["Sc", "2g", 0, 0, 0.3671], ["Rh", "1c", 0.5, 0.5, 0], ["In", "1d", 0.5, 0.5, 0.5], ["In", "2h", 0.5, 0.5, 0.2354]], "relaxed_in": "r²SCAN", "starting_structure": "a calculated one from the Alexandria database"}, "values": {"mean_charges_e": {"Sc": 1.37, "Rh": -1.85, "In": -1.2}, "charges_of_unlike_sites_e": {"Sc1": 1.48, "Sc2": 1.25, "In1": -1.24, "In2": -1.19}, "mean_basin_volumes_Å3": {"Sc": 12.8, "Rh": 25.2, "In": 30.4}}, "ground_state": {"method": "r²SCAN", "program": "our DFT code", "energy_above_hull_meV_per_atom": 17, "magnetic_order": "antiferromagnetic", "kind_of_order_is_decided_in_this_method": false}, "notes_on_the_results": {"notes": ["The remaining notes are on the crystal's structure and ground state.", "The magnetic order is undecided, since the lowest states are too close to rank with confidence."]}, "run_times": {"this_property": ["Our DFT code, r²SCAN single point with Bader charges (16 atoms, 242 k-points, spin-polarised): 61 s on 16 vCPUs (AMD EPYC)."]}}